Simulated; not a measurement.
{"formula": "Y5Pd4Ga", "space_group": "P4/mmm", "property": "electric field gradients and quadrupole couplings", "method": {"name": "r²SCAN", "program": "our DFT code", "known_error": "In our tests on 74 crystals, 83 quadrupole couplings of various elements lay typically 10% from the measured ones, and within 25% four times in five, though small ones can be far off."}, "notes": ["The gradients are for atoms at rest. Vzz is the tensor's principal value of largest size. A coupling is the size of eQVzz/h, for the isotope's tabulated quadrupole moment Q (Stone, IAEA, INDC(NDS)-0833, 2021). A site's number counts its element's sites in the structure's order."], "caution": "Some of these results are doubtful; see the notes after them.", "values": {"sites": {"Y1": {"Vzz_1e21_V_per_m2": 0.03}, "Y2": {"Vzz_1e21_V_per_m2": -0.54, "asymmetry": 0.0}, "Y3": {"Vzz_1e21_V_per_m2": null}, "Pd1": {"Vzz_1e21_V_per_m2": 0.51, "asymmetry": 0.0, "isotope": "105Pd", "quadrupole_coupling_size_MHz": 8.08, "highest_NQR_line_MHz": 2.42}, "Pd2": {"Vzz_1e21_V_per_m2": -0.36, "asymmetry": 0.0, "isotope": "105Pd", "quadrupole_coupling_size_MHz": 5.81, "highest_NQR_line_MHz": 1.74}, "Ga": {"Vzz_1e21_V_per_m2": -3.95, "asymmetry": 0.0, "Vzz_axis": "along c", "isotope": "69Ga", "quadrupole_coupling_size_MHz": 16.4, "highest_NQR_line_MHz": 8.18}}}, "structure": {"cell": {"a": 3.504, "c": 17.672}, "sites": [["Y", "1a", 0, 0, 0], ["Y", "2g", 0, 0, 0.1983], ["Y", "2g", 0, 0, 0.3956], ["Pd", "2h", 0.5, 0.5, 0.0989], ["Pd", "2h", 0.5, 0.5, 0.298], ["Ga", "1d", 0.5, 0.5, 0.5]], "relaxed_in": "r²SCAN", "starting_structure": "a calculated one from the Alexandria database"}, "ground_state": {"method": "r²SCAN", "program": "our DFT code", "energy_above_hull_meV_per_atom": 46, "magnetic_order": "none"}, "notes_on_the_results": {"notes": ["In 10²¹ V/m², Vzz comes out as −0.11 (asymmetry 0.00) at Y3. That isn't given as a value, since it changes much with the k-points.", "By Löwdin's projections, Ga's p orbital along the axis of Vzz holds 0.95 electrons, and the two across it 0.77 each on average. These counts move charge from anions to cations, so they compare only between sites with like neighbours, and to about 0.03 electron. In our tests an imbalance of under 0.2 electron followed the gradient poorly.", "The gradient at Pd1 and Pd2 is what is left of large parts that cancel. In our repeats of gradients over 0.3 × 10²¹ V/m² that passed our other checks, our DFT code's and VASP's sizes differed by over a quarter at 3 of 36 sites of Pd and 12 of 55 of Pt.", "At Y1, Y2, Pd1 and Pd2, a coarser mesh of k-points may change the gradient by up to a quarter, or by 0.04 × 10²¹ V/m² where it is small.", "At Y1 the asymmetry comes out as 0.00. Only Vzz is given as a value, and it shows only that the gradient is near zero, since in a metal so small a one may be mostly the k-mesh's noise."]}, "run_times": {"this_property": ["Our DFT code, r²SCAN single point with electric field gradients, 2 runs (10 atoms): 10 s (900 k-points) and 17 s (1,944 k-points) on 16 vCPUs (AMD EPYC).", "Our DFT code, r²SCAN single point (10 atoms, 392 k-points): 31 s on 4 vCPUs (AMD EPYC).", "Together these used 9.3 vCPU-minutes."]}}